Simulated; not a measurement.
{"formula": "Cu2InAlSe2S2", "space_group": "P1", "property": "Seebeck coefficient against doping and temperature", "of": {"carriers": "electrons"}, "method": {"name": "Boltzmann equation at a constant relaxation time, on r²SCAN's bands with spin–orbit coupling", "program": "The DFT code and BoltzTraP2 26.3.1", "known_error": "In our tests on 18 doped crystals with gaps under 1 eV in r²SCAN, it missed 76 measured coefficients by 24 μV/K in the median, and nine in ten by under 100."}, "notes": ["BoltzTraP2 interpolated the bands from 599 k-points that symmetry leaves distinct, and misses further points near the edges by about 1 meV.", "Each mass is that of one parabolic band with as many electrons and the same conductivity or Seebeck coefficient. Those are of the electrons alone, and count the undoped crystal's own among them.", "The values without an axis are for grains of all orientations side by side. In so low a symmetry the axes are the conductivity's principal ones, which are found anew at each doping and temperature.", "While one sign of carrier conducts, the coefficient depends on how the relaxation time changes with energy, and not on its length. The second set of values has scattering in proportion to the density of states, which in doped crystals missed measurements by more, nearly always falling short, and sometimes had the wrong sign.", "Doping only moves the Fermi level in the static crystal's bands, which is crude at 10²¹ per cm³. Phonon drag and polarons are left out, and whether the crystal can be so doped or so heated isn't calculated.", "The remaining notes are on the crystal's structure and ground state.", "r²SCAN puts Cu's and Ag's filled d levels too high, so such a compound's gap is typically 0.6 to 1.1 eV too narrow, and can close."], "caution": "Some of these results are doubtful; see the notes after them.", "values": {"net_doping_per_cm3": [1e+18, 1e+19, 1e+20, 1e+21], "seebeck_coefficient_microvolt_per_K": {"300 K": [-261, -100, -28, null], "600 K": [-354, -172, -57, null], "900 K": [-403, -225, -89, null]}, "seebeck_coefficient_with_scattering_by_density_of_states_microvolt_per_K": {"300 K": [-208, -59, -4, null], "600 K": [-294, -115, -11, null], "900 K": [-343, -158, -22, null]}, "seebeck_coefficient_by_axis_microvolt_per_K": {"best conducting": {"300 K": [-260, -100, -29, null], "600 K": [-354, -172, -58, null], "900 K": [-403, -225, -91, null]}, "second": {"300 K": [-261, -100, -29, null], "600 K": [-354, -172, -58, null], "900 K": [-404, -226, -91, null]}, "third": {"300 K": [-261, -100, -28, null], "600 K": [-354, -171, -56, null], "900 K": [-401, -223, -85, null]}}, "conductivity_over_relaxation_time_1e18_per_ohm_m_s": {"300 K": [0.16, 1.5, 10, null], "600 K": [0.15, 1.4, 9.7, null], "900 K": [0.14, 1.2, 9.2, null]}, "conductivity_over_relaxation_time_by_axis_1e18_per_ohm_m_s": {"best conducting": {"300 K": [0.17, 1.6, 11, null], "600 K": [0.15, 1.5, 10, null], "900 K": [0.14, 1.3, 9.8, null]}, "second": {"300 K": [0.17, 1.5, 10, null], "600 K": [0.15, 1.4, 10, null], "900 K": [0.14, 1.3, 9.6, null]}, "third": {"300 K": [0.15, 1.3, 8.9, null], "600 K": [0.13, 1.2, 8.6, null], "900 K": [0.12, 1.1, 8.1, null]}}, "undoped_seebeck_coefficient_microvolt_per_K": {"600 K": -562, "900 K": -383}, "undoped_seebeck_coefficient_with_scattering_by_density_of_states_microvolt_per_K": {"600 K": -744, "900 K": -478}, "undoped_seebeck_coefficient_by_axis_microvolt_per_K": {"best conducting": {"600 K": -463, "900 K": -349}, "second": {"600 K": -601, "900 K": -404}, "third": {"600 K": -644, "900 K": -400}}, "undoped_conductivity_over_relaxation_time_1e18_per_ohm_m_s": {"600 K": 0.00081, "900 K": 0.03}, "undoped_conductivity_over_relaxation_time_by_axis_1e18_per_ohm_m_s": {"best conducting": {"600 K": 0.00089, "900 K": 0.033}, "second": {"600 K": 0.00082, "900 K": 0.031}, "third": {"600 K": 0.00071, "900 K": 0.027}}, "undoped_carriers_of_each_sign_per_cm3": {"600 K": 4800000000000000.0, "900 K": 2.1e+17}, "fermi_level_above_the_conduction_band_bottom_eV": {"300 K": [-0.01, 0.09, 0.37, null], "600 K": [-0.08, 0.07, 0.35, null], "900 K": [-0.18, 0.02, 0.33, null]}, "conductivity_mass_in_electron_masses": {"300 K": [0.17, 0.19, 0.28, null], "600 K": [0.19, 0.21, 0.29, null], "900 K": [0.22, 0.23, 0.31, null]}, "seebeck_mass_in_electron_masses": {"300 K": [0.16, 0.17, 0.2, null], "600 K": [0.17, 0.17, 0.21, null], "900 K": [0.18, 0.18, 0.23, null]}, "highest_power_factor_over_relaxation_time_1e10_W_per_m_K2_s": {"300 K": 1.5, "600 K": 4.2, "900 K": 7.9}, "doping_at_that_power_factor_per_cm3": {"300 K": 5e+18, "600 K": 2e+19, "900 K": 2e+20}, "seebeck_coefficient_at_that_power_factor_microvolt_per_K": {"300 K": -138, "600 K": -136, "900 K": -70}, "with_a_coefficient_of_at_least_100_microvolt_per_K": {"highest_power_factor_over_relaxation_time_1e10_W_per_m_K2_s": {"900 K": 7.6}, "doping_at_that_power_factor_per_cm3": {"900 K": 4e+19}, "seebeck_coefficient_at_that_power_factor_microvolt_per_K": {"900 K": -134}}, "gap_of_these_bands_eV": 0.91}, "structure": {"cell": {"a": 5.549, "b": 5.551, "c": 6.771, "alpha": 114.16, "beta": 113.85, "gamma": 89.99}, "sites": [["Cu", "1a", 0, 0, 0], ["Cu", "1a", 0.2832, 0.7797, 0.4997], ["In", "1a", 0.7431, 0.2795, 0.4994], ["Al", "1a", 0.5016, 0.5426, 0.9993], ["Se", "1a", 0.1521, 0.1461, 0.7635], ["Se", "1a", 0.8877, 0.4157, 0.2354], ["S", "1a", 0.3633, 0.8808, 0.2343], ["S", "1a", 0.6178, 0.6704, 0.7644]], "relaxed_in": "r²SCAN", "starting_structure": "a calculated one from the Open Quantum Materials Database"}, "ground_state": {"method": "r²SCAN", "program": "dft", "energy_above_hull_meV_per_atom": 42, "magnetic_order": "none"}, "notes_on_the_results": {"notes": ["The undoped crystal's own electrons and holes change the coefficient by 10 μV/K or more up to 10¹⁸ per cm³ at 900 K, and the second set's often at heavier doping and lower temperature too. Those values hang on the gap, and on giving electrons and holes the same relaxation time. r²SCAN usually makes a gap too narrow. HSE06 gives these bands a gap of 1.71 eV.", "The bands have a gap of 0.91 eV, against a gap of 0.92 eV without spin–orbit coupling.", "Within 0.3 eV of their bottom, the conduction bands have minima at Γ (one valley).", "The undoped values hang on the gap, and the coefficient above all on the assumption that electrons and holes have the same relaxation time. At 600 K they hold only for a perfect crystal, since a real one's defects can outnumber so few carriers. At 600 K the coefficient can be tens of μV/K off, since the sums count no state over 18 kT from the Fermi level. At 300 K the gap is too wide for the sums to give them.", "A null Seebeck coefficient at one doping is where the Fermi level would lie over 0.5 eV beyond the gap, which wasn't calculated.", "The highest power factor is sought among the dopings of 10¹⁷ to 10²¹ per cm³ that give the coefficient the carriers' own sign, and leave the Fermi level within 0.5 eV of the gap. At 900 K it is still rising at one of those limits. At 900 K its coefficient is under 100 μV/K in size, so the carriers' own conduction of heat would leave a poor thermoelectric."]}, "run_times": {"this_property": ["r²SCAN+SOC single point with band energies, 3 runs (8 atoms, 150 k-points): from 41 s (bands at 178 k-points) to 75 s (bands at 301 k-points) on 16 vCPUs, summing to 2.8 min.", "BoltzTraP2, band interpolation and Boltzmann transport (8 atoms, 14 bands, 599 irreducible k-points): 17 s on 4 vCPUs (AMD EPYC).", "BoltzTraP2, band interpolation and search for valleys (8 atoms, 14 bands, 599 irreducible k-points): 13 s on 4 vCPUs (AMD EPYC).", "Together these used 47 vCPU-minutes."]}}